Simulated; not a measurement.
{"material": "amorphous Ta₅₈Y₃₇Hf₅ oxide", "family": "amorphous high-κ oxides", "design": {"base": "Ta", "second": "Hf", "second_percent": 5, "third": "Y", "third_percent": 37, "fourth": null, "fourth_percent": 0, "nitrogen": 0}, "nominal_atomic_percent": {"Hf": 1.61, "O": 67.79, "Ta": 18.68, "Y": 11.92}, "method": "The learned potential PET-MAD-S 1.6 cooled 6 melts of about 100 atoms (starting temperature 4200 to 4500 K) at 93 to 99 K/ps, with its pressure corrected to DFT's, to 45% of their starting temperature, and then to 300 K in a few ps. r²SCAN+rVV10 then relaxed each glass's atoms and volume at 0 K. Springs kept the hot anions from pairing. So fast a quench leaves more disorder than a real glass has, and the composition may really crystallise or unmix. VASP then calculated the cells in r²SCAN+rVV10 at one k-point, without spin. A learned potential proposes how the ions follow a strain or a field, and directions in which it slides are pinned. That can leave one cell's modulus a fifth too high. The moduli are Voigt's averages, an upper bound. Neighbours are counted within 1.32 times the cation's usual distance to its three nearest anions, and their means are over the cations. The mean bond length averages each kind of bond's median. The formation energy is from the elements' crystals and molecules, with no correction. The electrons' responses are plain r²SCAN's. The spectrum is of independent electrons on a finer mesh, with the empty bands raised by HSE06's shift. Tauc's line is fitted where α is 30,000 to 200,000 per cm, and no gap is given where it ends well below the cells' lowest transitions. The index is at 633 nm, from ε∞ in a finite field, with that spectrum's dispersion.", "check_against_measurements": {"summary": "Against measurements on dense films and bulk glasses of oxides and oxynitrides, this method's mean error, and its root-mean-square error in a change, were: density 1% low and 5% (45 cases); Young's modulus 18% low and 21% (29 cases); index 1% high and 3% (34 cases); dielectric constant κ 3% low and 37% (76 cases); Tauc gap 13% low and 23% (31 cases, and 1 with no value). Over amorphous materials of all sorts, they were 1% high and 2% for 50 bond lengths, and 1% high and 13% for 53 coordination numbers. No formation energy or thermal conductivity was compared.", "properties": {"density": {"bar": "met", "least_change_taken_as_resolved": "12%"}, "Young's modulus": {"bar": "missed, with an error in a change of 21% (23% among films), against a bar of 11% and 64% for predicting no change", "least_change_taken_as_resolved": "26%"}, "refractive index": {"bar": "missed, with an error in a change of 4.1% among films, against a bar of 3.5% and 19% for predicting no change", "least_change_taken_as_resolved": "7%"}, "dielectric constant κ": {"bar": "missed, with an error in a change of 37% (45% among films), against a bar of 15% and 90% for predicting no change", "least_change_taken_as_resolved": "57%"}, "Tauc gap": {"bar": "missed, with an error in a change of 23%, against a bar of 9% and 39% for predicting no change", "least_change_taken_as_resolved": "26%"}, "mean bond length": {"bar": "missed, with an error in a change of 2.7% among films, against a bar of 2% and 22% for predicting no change", "least_change_taken_as_resolved": "4%"}, "mean coordination number": {"bar": "missed, with an error in a change of 13% (15% among films), against a bar of 10% and 69% for predicting no change", "least_change_taken_as_resolved": "17%"}}}, "density_g_per_cm3": {"mean": 7.166, "standard_error": 0.073, "cells": 6}, "youngs_modulus_gpa": {"mean": 97.463, "standard_error": 6.723, "cells": 6}, "refractive_index": {"mean": 2.049, "standard_error": 0.012, "cells": 4}, "static_dielectric_constant": {"mean": 17.585, "standard_error": 0.357, "cells": 4}, "tauc_gap_ev": {"mean": 4.996, "standard_error": 0.037, "cells": 4}, "mean_coordination": {"mean": 6.16, "standard_error": 0.051, "cells": 6}, "mean_bond_length_angstrom": {"mean": 2.118, "standard_error": 0.002, "cells": 6}, "formation_energy_ev_per_atom": {"mean": -3.38, "standard_error": 0.013, "cells": 6}, "neighbours": {"Hf": {"O": {"number": 6.4, "median_distance_angstrom": 2.104}}, "O": {"Hf": {"number": 0.157, "median_distance_angstrom": 2.104}, "Ta": {"number": 1.556, "median_distance_angstrom": 1.964}, "Y": {"number": 1.216, "median_distance_angstrom": 2.318}}, "Ta": {"O": {"number": 5.67, "median_distance_angstrom": 1.964}}, "Y": {"O": {"number": 6.889, "median_distance_angstrom": 2.318}}}, "spectrum": {"note": "Near and below the gap it includes the defect states that so fast a quench leaves.", "photon_energy_ev": [4.0, 4.5, 5.0, 5.5, 6.0, 6.5, 7.0, 7.5, 8.0], "epsilon_2": [0.0, 0.0, 0.038, 0.52, 1.831, 3.461, 4.755, 5.01, 4.87]}, "notes_on_the_results": {"remarks": ["HSE06's highest filled and lowest empty levels at Γ, which may be a defect's, lie 4.84, 4.87, 4.99, 4.91 eV apart in the cells. It puts the six levels on each side of the gap 1.08 eV further apart, on average, than r²SCAN does.", "Tauc's line is fitted to the cells' mean r²SCAN spectrum of independent electrons, raised by that much, where α is 30,000 to 200,000 cm⁻¹. α first reaches 10,000 cm⁻¹ at 5.15 eV and 100,000 cm⁻¹ at 5.70 eV.", "The cells' own indices are 2.058, 2.017, 2.045, 2.075, and those cells' mean density is 7.123 g/cm³."]}, "run_times": ["melt and quench on the learned potential PET-MAD-S 1.6 (with VASP's single points, to correct its pressure), 6 runs (99 to 103 atoms): 7,274 to 8,257 s each on 4 vCPUs (AMD EPYC).", "r²SCAN+rVV10 relaxation in VASP, 6 runs (99 to 103 atoms): 437 to 2,899 s each on 16 vCPUs (AMD EPYC).", "r²SCAN response to a field in VASP, 4 runs (99 to 103 atoms): 1,578 to 3,841 s each on 16 vCPUs (AMD EPYC).", "r²SCAN+rVV10 force constants in VASP, 4 runs (99 to 103 atoms): 483 to 991 s each on 16 vCPUs (AMD EPYC, Intel Xeon).", "r²SCAN+rVV10 elastic constants in VASP, 6 runs (99 to 103 atoms): 786 to 1,640 s each on 16 vCPUs (AMD EPYC, Intel Xeon).", "HSE06 levels in VASP, 4 runs (99 to 103 atoms): 339 to 499 s each on 16 vCPUs (AMD EPYC).", "r²SCAN optical spectrum in VASP, 4 runs (99 to 103 atoms): 886 to 1,890 s each on 16 vCPUs (AMD EPYC, Intel Xeon)."]}